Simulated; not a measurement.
{"material": "amorphous SiO₂/largely crystalline HfO₂ with an oxide layer of 50% Ca and 50% Mg", "family": "dipole layers between amorphous silica and largely crystalline hafnia", "design": {"dopant": "Mg", "codopant": "Ca", "share": 50}, "added_cations_1e14_per_cm2": {"Ca": 3.63, "Mg": 3.63}, "method": "Learned potentials made this structure. NEP89 quenched the two films, and PET-MAD relaxed them, and then, with every mass set to 25 u, melted the middle of the stack at 5000 K, held it at 3200 K for 4.5 ps, cooled it to 1400 K in 9 ps and then to 100 K, and relaxed it. r²SCAN at 500 eV (PAW, Γ point, dipole correction) then relaxed it for up to 12 steps, towards 0.12 eV/Å. Atoms tagged 0 stayed where the potentials put them, and those tagged 2 moved as one body. The undoped stacks' and crystalline oxides' values were calculated beforehand in the DFT code, with the same PAW files. A threshold shift is the vacuum step of a blank, which is the same stack with a layer of HfO₂, less this stack's.", "check_against_measurements": "This method missed its check: for six elements, differences between mean shifts were 0.32 V off, where 0.25 was allowed and predicting no change gives 0.44. That supports a large change's direction, and not its size. The other quantities are unchecked. No measured shift was compared for Ca.", "limits": "There is no silicon channel, gate metal or fixed charge, and the layer was put at the interface by hand. The potentials have no explicit long-range electrostatics. PET-MAD's energies favour large dipoles more than r²SCAN's do, so it probably exaggerates differences between layers. The slab's free faces can set its gap. The melt's height is fixed by an assumed volume for each oxide, which the added thickness mostly repeats.", "note": "This is one small glass. Its step scatters from glass to glass by 0.6 to 1.2 V, depending on the layer, so only the mean of many is a prediction. A state's shares are as the DFT code divides it among the atoms, and another division would give other shares.", "zero_of_the_shifts": "The blank only adds HfO₂ to HfO₂, which should shift nothing, yet its vacuum step lies 0.26 ± 0.05 V from that of the stack with no layer, for an unknown cause. So the zero of these shifts is unsure by about that much, and those from the blank were mostly more negative than the measured ones.", "threshold_shift_of_all_cells_V": {"mean": -0.598, "standard_error": 0.076, "cells": 128, "mean_from_the_stack_with_no_layer": -0.333}, "r2SCAN": {"vacuum_step_hafnia_less_silica_eV": -1.962, "slab_gap_eV": 3.349, "highest_filled_state_shares": {"O": 0.94, "Si": 0.0, "Hf": 0.03, "Ca": 0.01, "Mg": 0.02}, "lowest_empty_state_shares": {"O": 0.43, "Si": 0.0, "Hf": 0.56, "Ca": 0.0, "Mg": 0.01}, "threshold_shift_V": 1.214, "largest_force_left_eV_per_angstrom": 0.114, "dopants": {"Ca": {"effective_coordination_number": 4.64, "oxygen_bond_angstrom": 2.358, "share_of_its_oxygens_on_Si": 0.45, "share_of_its_oxygens_on_Hf": 0.6}, "Mg": {"effective_coordination_number": 4.44, "oxygen_bond_angstrom": 2.034, "share_of_its_oxygens_on_Si": 0.38, "share_of_its_oxygens_on_Hf": 0.69}}, "Si_O_Si_bridges": 44, "oxygens_on_one_Si": 8, "O_O_bonds": 0}, "structure_from_the_learned_potentials": {"cell_angstrom": [10.5, 10.5, 28.0], "elements": "O Si Si O Si Si O O O O O O O O Si Si O Si O O Si O Si O O O O O O O O O Si Si Si Si O Si O O O O O O O O O Si Si Si O O Si O Si Si Si O O Si O Si O O O O O O O O Si O O O O Hf O Hf Hf O O Hf O O Hf O O O O O O O O O Hf O O O O Hf Hf O Hf Hf Hf O O Hf O Hf O O Hf Hf Hf O Hf O Hf Hf O Hf O O O O O O O O O O O O Hf O O Hf O O Hf Hf O O O Ca O O O O O Mg Ca Ca O Ca Mg Mg Mg O", "tags": "0011110101001001111010101000011110000011100111111000010001011110000010012121122121112112222211121212122112222122222112121111111221211112222112121111111111111111", "positions_angstrom": [[3.792, 8.636, 7.575], [7.759, 6.128, 5.842], [9.783, 1.153, 9.368], [5.727, 8.581, 12.376], [0.086, 8.694, 8.856], [2.14, 9.481, 10.943], [2.529, 9.743, 5.646], [4.133, 5.08, 9.747], [0.84, 8.974, 7.449], [9.666, 7.374, 8.877], [9.82, 1.981, 7.977], [0.315, 0.647, 5.957], [1.201, 8.53, 10.031], [5.934, 2.507, 5.551], [5.158, 8.145, 8.316], [7.361, 2.157, 11.119], [8.028, 3.489, 11.809], [3.16, 1.248, 9.007], [4.273, 3.655, 11.88], [5.305, 6.587, 7.934], [8.645, 7.234, 13.254], [7.894, 6.068, 7.453], [4.834, 5.028, 11.192], [7.062, 10.428, 5.506], [6.216, 2.494, 10.025], [6.581, 5.103, 5.394], [7.075, 1.338, 7.703], [5.059, 8.904, 5.268], [7.426, 7.683, 5.433], [4.923, 8.075, 9.922], [3.084, 8.478, 11.801], [6.314, 10.393, 9.89], [7.996, 4.992, 11.181], [0.003, 4.905, 5.98], [1.467, 10.311, 6.73], [2.9, 5.617, 5.775], [6.392, 8.9, 7.573], [5.436, 4.038, 5.859], [2.126, 2.113, 12.326], [4.299, 6.351, 11.989], [8.495, 1.46, 10.235], [0.161, 3.307, 5.827], [8.515, 2.015, 5.654], [6.413, 5.299, 11.054], [1.206, 10.177, 12.082], [0.457, 1.536, 10.429], [2.867, 2.618, 9.836], [0.75, 1.27, 12.026], [6.087, 1.175, 8.99], [7.073, 1.446, 6.085], [10.377, 5.223, 7.579], [4.625, 1.343, 8.283], [3.629, 8.592, 5.939], [8.72, 5.03, 9.733], [6.535, 8.962, 5.934], [9.963, 1.967, 6.357], [4.356, 5.309, 8.198], [10.066, 1.35, 13.09], [9.2, 5.596, 5.259], [2.68, 3.319, 11.331], [3.03, 0.018, 10.097], [4.595, 7.906, 11.5], [9.735, 10.043, 9.14], [1.372, 5.433, 5.307], [4.016, 4.548, 5.188], [2.956, 5.472, 7.4], [5.168, 4.098, 7.474], [2.117, 0.875, 7.804], [8.538, 8.702, 12.594], [3.246, 7.139, 5.367], [9.157, 5.873, 8.432], [6.979, 1.164, 12.333], [4.323, 7.473, 22.812], [0.675, 0.826, 18.531], [0.825, 10.287, 22.768], [5.502, 1.373, 19.069], [5.949, 10.314, 17.863], [0.825, 3.668, 21.278], [4.325, 8.919, 21.29], [10.033, 8.696, 16.775], [6.077, 5.082, 20.796], [2.882, 6.772, 18.749], [8.031, 3.793, 19.161], [7.37, 6.921, 14.252], [4.324, 3.667, 21.28], [6.849, 2.185, 15.046], [3.066, 5.139, 17.608], [6.076, 10.332, 20.806], [0.824, 5.033, 22.752], [7.822, 10.287, 22.767], [7.827, 5.034, 22.753], [2.575, 5.081, 20.797], [4.967, 6.471, 18.694], [8.633, 0.904, 17.852], [2.379, 10.167, 18.494], [7.822, 2.229, 22.808], [8.291, 10.487, 15.092], [7.822, 7.474, 22.811], [3.62, 1.21, 18.804], [6.073, 6.329, 22.382], [7.533, 6.341, 16.22], [4.322, 2.227, 22.811], [0.825, 8.921, 21.293], [3.787, 5.383, 15.75], [7.15, 0.84, 16.436], [2.575, 2.553, 20.995], [9.575, 7.806, 21.001], [7.824, 8.92, 21.291], [9.573, 10.333, 20.811], [6.112, 8.238, 18.472], [6.073, 7.806, 21.0], [2.574, 10.334, 20.808], [9.574, 6.328, 22.383], [9.573, 1.086, 22.392], [2.574, 6.329, 22.382], [0.921, 8.881, 19.24], [9.636, 5.343, 18.637], [0.824, 2.229, 22.807], [9.696, 9.732, 18.402], [6.074, 1.082, 22.389], [2.635, 10.484, 16.6], [0.637, 7.074, 16.087], [4.102, 8.796, 19.16], [3.895, 3.63, 15.074], [7.632, 6.253, 18.365], [6.026, 5.108, 16.516], [2.545, 7.859, 17.126], [9.573, 2.554, 20.997], [4.328, 10.285, 22.764], [6.298, 2.491, 17.716], [4.325, 5.033, 22.753], [1.589, 8.475, 14.664], [0.395, 3.724, 19.01], [7.918, 8.896, 19.19], [3.299, 8.992, 15.472], [9.575, 5.081, 20.795], [6.072, 2.554, 20.996], [7.823, 3.668, 21.278], [2.575, 7.807, 21.0], [4.564, 3.544, 19.253], [6.148, 4.604, 18.497], [2.574, 1.084, 22.39], [4.371, 7.246, 15.009], [0.824, 7.473, 22.812], [8.737, 6.038, 12.142], [4.857, 1.942, 14.041], [9.463, 5.685, 16.573], [4.85, 10.067, 14.766], [0.772, 6.402, 18.322], [1.885, 5.785, 15.144], [9.98, 7.15, 14.197], [9.676, 2.177, 18.902], [1.809, 6.375, 12.928], [2.485, 3.052, 18.183], [6.597, 8.061, 16.569], [10.154, 9.628, 14.166], [7.085, 9.752, 11.564], [5.937, 8.399, 14.378], [8.23, 1.529, 13.818], [1.848, 4.642, 11.542]]}, "structure_after_r2SCAN": {"cell_angstrom": [10.5, 10.5, 28.0], "elements": "O Si Si O Si Si O O O O O O O O Si Si O Si O O Si O Si O O O O O O O O O Si Si Si Si O Si O O O O O O O O O Si Si Si O O Si O Si Si Si O O Si O Si O O O O O O O O Si O O O O Hf O Hf Hf O O Hf O O Hf O O O O O O O O O Hf O O O O Hf Hf O Hf Hf Hf O O Hf O Hf O O Hf Hf Hf O Hf O Hf Hf O Hf O O O O O O O O O O O O Hf O O Hf O O Hf Hf O O O Ca O O O O O Mg Ca Ca O Ca Mg Mg Mg O", "tags": "0011110101001001111010101000011110000011100111111000010001011110000010012121122121112112222211121212122112222122222112121111111221211112222112121111111111111111", "positions_angstrom": [[3.792, 8.636, 7.575], [7.759, 6.128, 5.842], [9.807, 1.164, 9.365], [5.775, 8.769, 12.36], [0.11, 8.689, 8.87], [2.17, 9.533, 10.921], [2.529, 9.743, 5.646], [4.146, 5.151, 9.757], [0.84, 8.974, 7.449], [9.685, 7.368, 8.902], [9.82, 1.981, 7.977], [0.315, 0.647, 5.957], [1.245, 8.53, 10.043], [5.934, 2.507, 5.551], [5.158, 8.145, 8.316], [7.37, 2.219, 11.043], [8.06, 3.523, 11.776], [3.164, 1.28, 8.981], [4.31, 3.741, 11.841], [5.305, 6.587, 7.934], [8.812, 7.4, 13.009], [7.894, 6.068, 7.453], [4.872, 5.132, 11.185], [7.062, 10.428, 5.506], [6.262, 2.578, 9.932], [6.581, 5.103, 5.394], [7.075, 1.338, 7.703], [5.059, 8.904, 5.268], [7.426, 7.683, 5.433], [4.969, 8.1, 9.928], [3.139, 8.571, 11.796], [6.289, 10.445, 9.865], [8.033, 5.025, 11.148], [0.003, 4.905, 5.98], [1.467, 10.311, 6.73], [2.9, 5.617, 5.775], [6.392, 8.9, 7.573], [5.436, 4.038, 5.859], [2.193, 2.207, 12.254], [4.374, 6.452, 12.007], [8.522, 1.441, 10.253], [0.161, 3.307, 5.827], [8.515, 2.015, 5.654], [6.456, 5.365, 11.058], [1.235, 10.278, 12.022], [0.495, 1.629, 10.372], [2.913, 2.68, 9.77], [0.816, 1.377, 11.958], [6.08, 1.216, 8.966], [7.073, 1.446, 6.085], [10.377, 5.223, 7.579], [4.625, 1.343, 8.283], [3.629, 8.592, 5.939], [8.721, 4.988, 9.693], [6.535, 8.962, 5.934], [9.963, 1.967, 6.357], [4.356, 5.309, 8.198], [10.146, 1.497, 13.03], [9.2, 5.596, 5.259], [2.728, 3.407, 11.244], [3.054, 0.071, 10.083], [4.666, 8.016, 11.519], [9.789, 10.053, 9.17], [1.372, 5.433, 5.307], [4.016, 4.548, 5.188], [2.956, 5.472, 7.4], [5.168, 4.098, 7.474], [2.117, 0.875, 7.804], [8.684, 8.814, 12.262], [3.246, 7.139, 5.367], [9.157, 5.873, 8.432], [6.928, 1.265, 12.253], [4.388, 7.731, 22.499], [0.672, 1.079, 18.168], [0.891, 10.546, 22.454], [5.538, 1.646, 18.779], [5.931, 10.524, 17.686], [0.89, 3.926, 20.964], [4.391, 9.177, 20.977], [10.105, 8.948, 16.427], [6.142, 5.341, 20.482], [2.999, 7.07, 18.497], [8.106, 3.973, 18.845], [7.58, 7.198, 14.07], [4.39, 3.925, 20.966], [6.97, 2.438, 14.813], [3.175, 5.466, 17.294], [6.142, 10.59, 20.492], [0.889, 5.291, 22.439], [7.888, 10.545, 22.453], [7.892, 5.292, 22.439], [2.64, 5.339, 20.483], [5.074, 6.735, 18.386], [8.611, 1.067, 17.44], [2.4, 10.471, 18.201], [7.888, 2.487, 22.495], [8.112, 10.495, 14.71], [7.888, 7.732, 22.497], [3.649, 1.501, 18.542], [6.139, 6.587, 22.069], [7.697, 6.608, 16.01], [4.388, 2.485, 22.497], [0.89, 9.179, 20.979], [3.954, 5.707, 15.477], [6.984, 0.923, 16.033], [2.641, 2.811, 20.682], [9.64, 8.064, 20.687], [7.89, 9.178, 20.978], [9.639, 10.591, 20.497], [6.175, 8.515, 18.225], [6.139, 8.064, 20.686], [2.639, 10.592, 20.494], [9.639, 6.586, 22.069], [9.638, 1.344, 22.078], [2.64, 6.587, 22.069], [0.962, 9.156, 18.932], [9.776, 5.583, 18.336], [0.89, 2.487, 22.493], [9.722, 9.991, 18.055], [6.139, 1.34, 22.076], [2.737, 10.838, 16.325], [0.822, 7.353, 15.85], [4.13, 9.022, 18.875], [4.016, 3.917, 14.899], [7.778, 6.428, 18.105], [6.154, 5.396, 16.224], [2.641, 8.201, 16.881], [9.639, 2.812, 20.683], [4.394, 10.543, 22.451], [6.295, 2.715, 17.393], [4.391, 5.291, 22.439], [1.733, 8.806, 14.496], [0.471, 3.951, 18.665], [8.0, 9.129, 18.897], [3.453, 9.311, 15.279], [9.641, 5.339, 20.481], [6.138, 2.812, 20.682], [7.888, 3.926, 20.964], [2.64, 8.065, 20.687], [4.621, 3.83, 18.941], [6.238, 4.823, 18.177], [2.64, 1.342, 22.076], [4.58, 7.64, 14.874], [0.89, 7.732, 22.498], [8.836, 6.084, 12.037], [4.97, 2.264, 13.808], [9.628, 5.96, 16.284], [5.2, 10.498, 14.887], [0.904, 6.67, 18.049], [2.061, 6.106, 14.847], [10.206, 7.362, 13.862], [9.656, 2.431, 18.497], [1.719, 6.526, 12.659], [2.597, 3.344, 17.742], [6.813, 8.352, 16.37], [10.193, 9.802, 14.031], [7.162, 9.862, 11.467], [6.25, 8.802, 14.335], [8.293, 1.714, 13.613], [1.874, 4.716, 11.409]]}, "run_times": ["melt and quench of 2 cells with the learned potential PET-MAD, 64 runs (160 atoms): 2,110 to 10,808 s each on 4 vCPUs (AMD EPYC, Intel Xeon).", "r²SCAN relaxation, 128 runs (160 atoms): 82 to 822 s each on 16 vCPUs (AMD EPYC, Intel Xeon).", "HSE06 single point, 4 runs (160 atoms): 378 to 899 s each on 16 vCPUs (AMD EPYC, Intel Xeon)."]}